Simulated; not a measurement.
{"formula": "K6CdO4", "space_group": "P6_3mc", "property": "Bader charges", "method": {"name": "r²SCAN, with Bader's analysis of the density", "program": "our DFT code", "known_error": "In our tests on over 100 crystals, our DFT code's and VASP's mean charges of an element differed by 0.01 e in the median, and by about 0.3 e at most, in perchlorates, where our DFT code's match a calculation with all the electrons."}, "notes": ["A Bader charge is not an oxidation state: in a salt it's usually smaller, and in an alloy it also counts how the atoms share the space.", "Our own script averages the atoms' charges, and gives any maximum of the density on a bond between two like atoms of a non-metal or metalloid to those atoms.", "The remaining notes are on the crystal's structure and ground state.", "The gap of an oxide of Zn, Cd, In or tetravalent Sn in r²SCAN is often half the real one."], "structure": {"cell": {"a": 8.659, "c": 6.617}, "sites": [["K", "6c", 0.1439, 0.8561, 0], ["K", "6c", 0.4634, 0.5366, 0.3311], ["Cd", "2b", "1/3", "2/3", 0.7214], ["O", "2b", "1/3", "2/3", 0.0544], ["O", "6c", 0.192, 0.808, 0.61]], "relaxed_in": "r²SCAN", "starting_structure": "a calculated one from the Materials Project"}, "values": {"mean_charges_e": {"K": 0.78, "Cd": 1.0, "O": -1.42}, "mean_basin_volumes_Å3": {"K": 19.8, "Cd": 16.5, "O": 19.4}}, "ground_state": {"method": "r²SCAN", "program": "our DFT code", "energy_above_hull_meV_per_atom": 0, "magnetic_order": "none"}, "run_times": {"this_property": ["Our DFT code, r²SCAN single point with Bader charges (22 atoms, 150 k-points): 35 s on 4 vCPUs (AMD EPYC)."]}}